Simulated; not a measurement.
{"formula": "Na3B3O4(OH)4", "space_group": "Cc", "property": "band gap under pressure", "method": {"name": "r²SCAN, from cells of slightly less and more volume with the shape and atoms relaxed, at 0 K", "program": "dft", "known_error": "In our tests of r²SCAN on nine mostly stiff crystals without moments, the gap's dE/d ln V was on average 1.0 eV from the measured one and its dE/dP 7 meV per GPa, though a soft crystal's error per GPa can be many times that."}, "notes": ["The remaining notes are on the crystal's structure and ground state.", "The gap in r²SCAN is typically 20 to 30% too narrow, by our tests."], "values": {"gap_slope_with_pressure_meV_per_GPa": 123, "gap_slope_with_log_volume_eV": -5.65, "least_direct_gap_slope_with_log_volume_eV": -5.18, "hydrostatic_bulk_modulus_GPa": 45.7}, "structure": {"cell": {"a": 12.804, "b": 7.696, "c": 6.932, "beta": 98.44}, "sites": [["Na", "4a", 0, 0.0122, 0], ["Na", "4a", 0.09, 0.4079, 0.4232], ["Na", "4a", 0.3447, 0.0905, 0.5342], ["H", "4a", 0.0459, 0.2728, 0.8571], ["H", "4a", 0.1473, 0.0405, 0.3159], ["H", "4a", 0.206, 0.2256, 0.8372], ["H", "4a", 0.3812, 0.2492, 0.8915], ["B", "4a", 0.1977, 0.2181, 0.1355], ["B", "4a", 0.2868, 0.4874, 0.6909], ["B", "4a", 0.3973, 0.2387, 0.1906], ["O", "4a", 0.1187, 0.1465, 0.2502], ["O", "4a", 0.1616, 0.1682, 0.9273], ["O", "4a", 0.1956, 0.4109, 0.1528], ["O", "4a", 0.2811, 0.3139, 0.7], ["O", "4a", 0.3003, 0.1469, 0.2062], ["O", "4a", 0.3846, 0.4294, 0.2186], ["O", "4a", 0.4352, 0.2119, 1.0004], ["O", "4a", 0.4769, 0.1684, 0.3455]], "relaxed_in": "r²SCAN", "starting_structure": "a measured one from the Crystallography Open Database"}, "ground_state": {"method": "r²SCAN", "program": "dft", "energy_above_hull_meV_per_atom": 1, "band_gap_eV": 5.48, "magnetic_order": "none"}, "notes_on_the_results": {"notes": ["With 2% less and more volume (steps of 0.02 in ln V), and the shape and atoms relaxed, the pressure changes by +0.95 and −0.88 GPa, which is a bulk modulus of 45.7 GPa. Each 1% of volume changes a by 0.23%, b by 0.10% and c by 0.67%, and the angles too.", "The r²SCAN gap changes by +111 meV when squeezed and by −115 meV when stretched, so dE/d ln V is −5.65 eV and dE/dP is 123.4 meV per GPa.", "The least direct gap changes by +102 meV when squeezed and by −105 meV when stretched, so its dE/d ln V is −5.18 eV and its dE/dP is 113.3 meV per GPa."]}, "run_times": {"this_property": ["r²SCAN relaxation in a fixed cell, 9 runs (36 atoms, 135 k-points): from 29 s (3 steps) to 55 s (6 steps) on 16 vCPUs (AMD EPYC), summing to 6.4 min.", "r²SCAN single point with band energies, 3 runs (36 atoms, 30 k-points): from 16 s (bands at 44 k-points) to 17 s (bands at 52 k-points) on 16 vCPUs (AMD EPYC), summing to 50 s.", "Together these used 1.9 vCPU-hours."]}}